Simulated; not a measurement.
{"formula": "Li2UMo2O10", "space_group": "P-1", "property": "refractive index and optical absorption", "method": {"name": "r²SCAN by independent particles, moved to HSE06's gap, without excitons, local fields, phonons or spin–orbit coupling", "program": "dft", "known_error": "In our tests on 54 crystals with direct gaps over 1.2 eV, it missed the refractive index measured below the gap by 3% on average, while Abbe numbers were about a quarter too high, and absorption near the edge was often only half the measured."}, "notes": ["The onsets share the error of HSE06's gap.", "Coordinates of k are in the reciprocal axes of the conventional cell.", "The remaining notes are on the crystal's structure and ground state.", "Where empty 5f levels set the gap, that in r²SCAN can be far narrower than a hybrid functional's, and we haven't tested it against measurement.", "With spin–orbit coupling a gap in r²SCAN is usually too narrow, so it needn't be nearer the real one than the gap without."], "caution": "Some of these results are doubtful; see the notes after them.", "values": {"refractive_index_at_long_wavelengths": 1.88, "electronic_permittivity": 3.53, "refractive_index_at_589_nm": 1.92, "refractive_index_at_589_nm_by_polarisation": {"at 17° from a": 1.88, "at 32° from b": 1.92, "at 20° from c": 1.95}, "birefringence_at_long_wavelengths": 0.063, "birefringence_at_589_nm": 0.066, "abbe_number": 31, "onset_of_direct_absorption_at_1_per_μm_eV": 4.87, "onset_above_band_gap_eV": 0.25, "onset_of_direct_absorption_at_10_per_μm_eV": 5.14, "direct_absorption_at_589_nm_per_μm": 0, "efficiency_of_an_ideal_solar_cell_0.5_μm_thick_by_direct_absorption_percent": 0.0}, "structure": {"cell": {"a": 5.391, "b": 5.814, "c": 8.241, "alpha": 108.1, "beta": 100.44, "gamma": 104.6}, "sites": [["Li", "2i", 0.4768, 0.2148, 0.4263], ["U", "1a", 0, 0, 0], ["Mo", "2i", 0.0813, 0.3459, 0.6949], ["O", "2i", 0.0235, 0.6256, 0.8243], ["O", "2i", 0.2085, 0.2072, 0.8439], ["O", "2i", 0.2215, 0.8724, 0.4555], ["O", "2i", 0.3043, 0.4316, 0.5777], ["O", "2i", 0.31, 0.061, 0.1593]], "relaxed_in": "r²SCAN", "starting_structure": "a measured one from the Crystallography Open Database"}, "ground_state": {"method": "r²SCAN", "program": "dft", "energy_above_hull_meV_per_atom": 0, "magnetic_order": "none"}, "notes_on_the_results": {"notes": ["Every transition is moved up by 1.81 eV, which makes the least direct gap 4.63 eV, as in HSE06. That is also its band gap, to within 0.02 eV.", "The transition across r²SCAN's least direct gap, at the zone-boundary point k = (0.5, −0.5, 0.5), is forbidden or nearly so: its Kane energy 2|p|²/m is under 0.01 eV. The first transition at that point whose mean Kane energy is 1 eV or more lies 2.90 eV higher.", "Some polarisation reaches 1 per μm at 4.81 eV, and at 5.11 eV all of them do, a spread of 0.30 eV. The first polarisation lies at 25° from c and the last at 22° from a, 81° apart.", "Up to 12 eV, the mean ε₂, smoothed, has peaks of 2.5 at 5.4 eV, 6.2 at 7.1 eV, 5.0 at 9.1 eV and 3.7 at 10.6 eV.", "With an empty 5f shell, the real absorption can begin far under HSE06's gap. UO₃'s begins about 1 eV under it (Wei et al., Chem. Sci. 16, 6744, 2025), and uranyl salts absorb from 2.5 eV (Skrodzki et al., Sci. Rep. 8, 11629, 2018), though our HSE06 gives UO₂F₂ a gap of 5.0 eV. If p, d or f levels of uranium form a band edge, spin–orbit coupling mixes them, which can brighten a weak or forbidden transition, though not one that parity forbids, and can shrink the spread between polarisations. r²SCAN misplaces the f levels of uranium, so the transitions from or to them are unreliable.", "Spin–orbit coupling, which is left out, narrows the least direct gap by 0.32 eV, and may move the onsets by as much.", "A uranyl group also absorbs light from about 2.5 eV (Skrodzki et al., 2018, Sci. Rep. 8, 11629), by an excitation within the group, which a band gap leaves out."]}, "run_times": {"this_property": ["HSE06 single point with band energies (15 atoms, 60 k-points, bands at 8 k-points): 2.9 min on 16 vCPUs (AMD EPYC).", "r²SCAN single point with independent-particle optics, 2 runs (15 atoms, 72 k-points): 20 s (1 k-point for the optics, 47 empty bands) and 4.9 min (70 empty bands) on 4 vCPUs (AMD EPYC).", "Together these used 67 vCPU-minutes."]}}